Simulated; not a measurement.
{"formula": "Nd(IO3)3", "space_group": "P2_1/c", "property": "point defect", "of": {"defect": "S on O's site", "site": ["O", "4e", 0.3338, 0.5892, 0.8829]}, "method": {"name": "HSE06 supercell at one k-point, with the atoms held where r²SCAN left them after a search in PBEsol, and corrected for its size", "program": "VASP 6.6.1, with our DFT code for the band gap and the permittivities, and pydefect 0.10.1 for the correction"}, "notes": ["No charge more positive than +4 was calculated, though it may reach one, so a level may be missing. An electron that might trap itself beside it wasn't sought. Only the nearest neighbours are listed, so longer bonds may be left out.", "The remaining notes are on the crystal's structure and ground state.", "Nd is calculated as trivalent, with its 4f electrons held in the core, so their moment and levels are left out. Its PAW file is pslibrary's, regenerated with an added f projector that was set by agreement with VASP.", "The gap in r²SCAN is usually too narrow, but the 4f levels that are left out, above all Pr's and Tb's, can really lie inside a wide gap, and make the real one narrower still.", "The ground state's values with spin–orbit coupling are our DFT code's without it, plus the changes that VASP finds in r²SCAN, since our DFT code can't add it with our PAW files that hold 4f electrons in the core."], "caution": "Some of these results are doubtful; see the notes after them.", "structure": {"cell": {"a": 8.866, "b": 5.947, "c": 16.839, "beta": 114.56}, "sites": [["Nd", "4e", 0.1396, 0.2313, 0.0996], ["I", "4e", 0.0703, 0.1863, 0.3507], ["I", "4e", 0.3591, 0.6393, 0.5225], ["I", "4e", 0.4168, 0.5916, 0.801], ["O", "4e", 0.0609, 0.0528, 0.703], ["O", "4e", 0.0931, 0.0894, 0.458], ["O", "4e", 0.0952, 0.609, 0.67], ["O", "4e", 0.1349, 0.5975, 0.4911], ["O", "4e", 0.3338, 0.5892, 0.8829], ["O", "4e", 0.3428, 0.1834, 0.2548], ["O", "4e", 0.3595, 0.0859, 0.9471], ["O", "4e", 0.3702, 0.5003, 0.1329], ["O", "4e", 0.4028, 0.0304, 0.1194]], "relaxed_in": "r²SCAN", "starting_structure": "a calculated one from the Materials Project"}, "values": {"host_band_gap_eV": 4.91, "stable_charges": null, "transition_levels": [{"charges": "+4/+3", "above_valence_band_eV": 1.42, "below_conduction_band_eV": 3.48}, {"charges": "+3/0", "above_valence_band_eV": 1.58, "below_conduction_band_eV": 3.33}, {"charges": "0/-2", "above_valence_band_eV": null, "below_conduction_band_eV": null}]}, "ground_state": {"method": "r²SCAN", "program": "our DFT code", "energy_above_hull_meV_per_atom": 0, "magnetic_order_without_4f_moments": "none"}, "notes_on_the_results": {"notes": ["Charges from +4 to −2 were calculated, in a supercell of 104 atoms whose images lie 10.7 Å apart. There, at one mean-value k-point, away from Γ, VASP relaxed 26 defect structures with PBEsol, and then, with r²SCAN, the best at each charge that the defect held. A relaxation stops, often at its first step in the second functional, once it is predicted to gain under 4 meV more in the first or 8 meV in the second, and that gain is counted. One that runs out of steps may have up to 50 meV left. The size correction (after Kumagai and Oba) uses a static permittivity of 8.8 to 15.2 by axis. Of three sites it is on the one that is lowest at a charge of 0, by 0.26 and 0.91 eV in PBEsol. Its other charges were started only there, and on another site its levels may differ. Of the nine sites that O has, only three were calculated.", "VASP then ran HSE06 on seven of the defect's structures and on the perfect cell, with the atoms held. Those are the states that were stable in r²SCAN or might become so, and the hybrid hasn't tested any other charge. The valence-band top is the perfect cell's highest level, moved by r²SCAN's step from its k-point to the true top, and the gap of 4.9 eV is HSE06's by our DFT code. These values leave out spin–orbit coupling, which narrows the ground state's gap by 0.09 eV. The 4f electrons of Nd are held in the core, so any band edge, level or trapping that they would bring is left out.", "The study in r²SCAN has these doubts. At a charge of −2, but for the move of the conduction-band bottom to HSE06's, electrons are bound hardly more deeply than in the perfect crystal, if at all, and may lie on the host. So that charge isn't counted. Whether a charge more negative than 0 is stable isn't known, since that turns on an energy that this method can't give. The hybrid ran only on its structures, so a level beside a charge of −2 isn't settled here either.", "As the Fermi level rises through the gap, the defect's charge seems to go from +4 to +3, then 0, then −2. (+4/+3) lies 1.42 eV above the valence-band top and 3.48 eV below the conduction-band bottom. (+3/0) lies 1.58 eV above the valence-band top and 3.33 eV below the conduction-band bottom. It takes more than one electron at once (negative U), and there the charge +2 lies 0.50 eV higher and +1 lies 0.74 eV higher. (0/−2) isn't settled, and came out 3.81 eV above the valence-band top and 1.09 eV below the conduction-band bottom. It takes more than one electron at once (negative U), and there the charge −1 lies 0.25 eV higher.", "Counting from the valence-band top, the study from r²SCAN's energies, in the same gap, has (+4/0) at 1.59 eV; (0/−2) at 3.82 eV. Not all of that study's levels are settled.", "At a charge of 0, it has 1 I at 2.28 Å, where O had 1 I at 1.81 Å. At a charge of −2, it has 2 I at 2.50 to 2.59 Å and 1 O at 2.97 Å, where O had 2 I at 1.81 to 2.72 Å and 1 O at 3.12 Å (of which 1 I is now 3.28 Å away), and lies 0.5 Å off the site, and one I atom has moved 1.1 Å away from the defect's site. At a charge of +3, with one unpaired electron and 49% of the atoms' spin on one I, it has 2 O at 1.56 to 1.61 Å, where O had 1 I at 1.81 Å (of which 1 I is now 2.91 Å away), and lies 0.9 Å off the site, and one I atom has moved 1.2 Å away from the defect's site. At a charge of +4, it has 2 O at 1.52 Å, where O had 1 I at 1.81 Å (of which 1 I is now 3.13 Å away), and lies 1.0 Å off the site, and one I atom has moved 1.3 Å away from the defect's site.", "At a charge of +4, HSE06 leaves a force of 1.2 eV/Å, net of any in the perfect cell, on an atom, so that state might gain up to some tenths of an eV by relaxing.", "HSE06 often makes so wide a gap too narrow, by a few tenths of an eV or, in the widest, by over 2 eV, so levels may lie further from one edge or both than is given, and one just inside the true gap may be missed."], "on_the_method": {"known_error": "This sort of defect wasn't checked systematically, but donors' levels deeper than 0.1 eV were 0.3 eV from measured ones on average, and anion vacancies' 0.5 eV."}}, "run_times": {"this_property": ["Our DFT code, r²SCAN single point (52 atoms, 12 k-points): 10 s on 16 vCPUs (AMD EPYC).", "Our DFT code, HSE06 single point with band energies (52 atoms, 8 k-points, bands at 2 k-points): 5.0 min on 32 vCPUs (Intel Xeon).", "Our DFT code, r²SCAN single point with band energies (52 atoms, 30 k-points, bands at 4 k-points): 18 s on 16 vCPUs (Intel Xeon).", "Our DFT code, r²SCAN DFPT Γ-point phonons, permittivity and Born charges with their ground state (52 atoms, 12 k-points, 48-point k-mesh for the field's response in a reduced basis): 86 min on 16 vCPUs (AMD EPYC).", "pydefect, finite-size charge corrections, 31 runs: 2 to 4 s each on 4 vCPUs, summing to 79 s.", "Its runs, timed or not, include those on the perfect crystal, and the semilocal search for the defect's structures."]}}